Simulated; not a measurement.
{"formula": "Y2MgVO6", "space_group": "C2/m", "property": "magnetic ordering temperature, exchange couplings and magnons", "method": {"name": "r²SCAN+U (U = 1 eV on V) fit to collinear orders' energies, with a classical Monte Carlo", "program": "The DFT code and UppASD 6.0.2", "known_error": "On oxides and fluorides with a U it was mostly too low, and came within a quarter of the measured ordering temperature for 7 of 9 in our first test but only 1 of 11 in a second, where it gave 0.1 to 2 times the measured one, and it was far too high for a ferromagnetic iodide."}, "notes": ["The couplings are from the energies of collinear orders, with the relaxed crystal held. 20 runs were made, in cells of up to 40 atoms. The k-meshes have 18 to 60 points.", "The Curie–Weiss temperature is much rougher than an ordering temperature, and can have the wrong sign where couplings compete.", "A coupling's neighbours are the number of such pairs that an atom of its first site has, on average.", "With the same couplings, quantum spins S would have mean-field and Curie–Weiss temperatures (S + 1)/S times as large as these classical ones.", "With a U the couplings and magnons may still be too strong. Classical spins order too low, which can hide that in the temperature.", "The remaining notes are on the crystal's structure and ground state.", "r²SCAN+U can choose the wrong magnetic order, or give one to a crystal that really has none.", "A U can give moments to a compound with one d electron that really has none, as it does the metal SrVO₃, and VO₂, whose ions really pair."], "caution": "Some of these results are doubtful; see the notes after them.", "structure": {"cell": {"a": 9.347, "b": 5.411, "c": 5.407, "beta": 125.19}, "sites": [["Y", "4i", 0.2503, 0, 0.7779], ["Mg", "2a", 0, 0, 0], ["V", "2d", 0, 0.5, 0.5], ["O", "4i", 0.2658, 0, 0.3783], ["O", "8j", 0.065, 0.2533, 0.8106]], "relaxed_in": "r²SCAN+U (U = 1 eV on V)", "starting_structure": "a calculated one from the Alexandria database"}, "values": {"neel_temperature_K": null, "mean_field_temperature_K": 8.9, "curie_weiss_temperature_K": -7.7, "model_keeps_the_order": true, "magnon_bandwidth_meV": 4.9, "fastest_magnon_speed_km_per_s": 3.4, "mean_spins_with_what_they_induce_μB": {"V": 1.0}, "chief_couplings": [{"pair": "V–V", "distance_Å": 5.41, "neighbours": 2, "spins": "opposed", "J_meV": -0.98}, {"pair": "V–V", "distance_Å": 5.41, "neighbours": 2, "spins": "opposed", "J_meV": -0.17}, {"pair": "V–V", "distance_Å": 5.41, "neighbours": 4, "spins": "half opposed", "J_meV": 0.06}, {"pair": "V–V", "distance_Å": 5.41, "neighbours": 4, "spins": "half opposed", "J_meV": 0.02}, {"pair": "V–V", "distance_Å": 7.65, "neighbours": 4, "spins": "parallel", "J_meV": 0.0}]}, "ground_state": {"method": "r²SCAN+U", "program": "dft", "energy_above_hull_meV_per_atom": 58, "magnetic_order": "antiferromagnetic"}, "notes_on_the_results": {"notes": ["They are fitted to E = −Σ J e·e over pairs of unit vectors, so a positive J favours parallel spins. There are 7 couplings, out to 9.3 Å, which take in those of longer bonds. Of the couplings, 2 are too small to tell from none, and taken as none. The fit has no separate term for 2 bonds within that reach, the shortest at 9.36 Å, so their couplings are either missing or taken in by others. The fit misses the energies by 0.00 meV per spin, where those energies span 2.4 meV per spin.", "All of one atom's couplings add up to: V +2.30 meV. In such a sum each counts as positive where it favours this order. In the model, parallel spins lie 2.1 meV per spin above this order, with the structure held.", "In the model this order is stable against every small turn, so no spiral, canting or other order lies lower.", "In a classical Monte Carlo (UppASD) it orders at 2.1 K, against 8.9 K in mean field. In one direction the order has next to no stiffness, so the Monte Carlo's figure depends much on the shape of the sample that was simulated, and isn't given as a value.", "The magnons are from linear spin-wave theory without anisotropy. The long waves' speed in the slowest direction couldn't be settled."]}, "run_times": {"this_property": ["r²SCAN+U single point, 14 runs (spin-polarised): from 10 s (20 atoms, 36 k-points) to 26 s (40 atoms, 24 k-points) on 16 vCPUs (AMD EPYC), summing to 4.0 min.", "r²SCAN+U single point, 6 runs (20 atoms, spin-polarised): from 21 s (36 k-points) to 31 s (48 k-points) on 4 vCPUs (AMD EPYC), summing to 2.6 min.", "UppASD, classical Heisenberg Monte Carlo temperature scan with the model's ground state and spin waves (2 spins and 16 couplings per cell, supercells of some thousands of spins): 44 s on 16 vCPUs (AMD EPYC).", "Together these used 86 vCPU-minutes."]}}